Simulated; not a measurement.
{"material": "amorphous Ga₂Zr₂O₇ on InGaAs₂", "family": "amorphous insulators on silicon, germanium and other cubic channels", "design": {"channel": "InGaAs2", "host": "Ga", "guest": "Zr", "share": 0.5, "nitrogen": 0}, "what": "one periodic stack of amorphous Ga₂Zr₂O₇ and InGaAs₂(001), with two interfaces", "formula": "Ga52In24Zr28As40O110", "method": "A stack is periodic, with two abrupt interfaces on InGaAs₂(001), and has no native oxide, interlayer, hydrogen or fixed charge. Both of the channel's faces end in Ga and In. The insulator has just enough extra anions to take the electrons of the faces' cut bonds. The channel is an unstrained, ordered cell of eight atoms, and not a random alloy. The insulator was melted and quenched between the faces by the learned potential PET-MAD, with every mass set to 25 u, under restraints that keep the channel whole, its back bonds free of anions, the anions apart and the film unpolarised. Then r²SCAN relaxed it for up to about eight steps at one k-point, with the channel's inner planes held, and lined up the two sides by the potentials at their atoms. The insulator's edges are medians over 6 cells of the glass alone, which PET-MAD quenched and r²SCAN relaxed. They are from PBE0 with 1/ε∞ of exact exchange, in one snapshot of PET-MAD's zero-point and 300 K vibrations. The channel's edges are HSE06's at r²SCAN's lattice, with the valence edge raised as spin–orbit coupling raises r²SCAN's. The code is our DFT code, but for the channel's lattice and spin–orbit shift and the glass's ε∞, which are VASP's.", "check_against_measurements": {"summary": "This method failed its check, against internal photoemission from one group on 12 channels and photoemission from seven groups on silicon. Between channels, a change in the insulator's conduction edge over the channel's valence edge was 0.68 eV off (root mean square), where 0.5 was allowed and predicting no change gives 0.70. A change of insulator was 0.69 eV off for electrons, against 0.64, and 0.87 for holes, against 0.92. Without silica, both were about twice as far off as predicting no change. Against internal photoemission, the conduction edges of insulators other than silica lay 0.5 eV too low on silicon, on average, and 0.5 eV too high on germanium. Barriers for holes were 0.7 eV too high on average, and Al₂O₃'s and HfO₂'s on silicon 0.9 to 2.3 eV too high. Nine of the alloy channels weren't compared, SiGe among them. The channel's gap, which the barrier for electrons subtracts, is unchecked, as are the density, the permittivity and the bonds.", "properties": {}}, "caveats": ["The potential feels no long-range field, and it sets where the ions near the interface end up, and so the interface's dipole. Melting eight pairs again in r²SCAN moved their mean barriers by up to 0.7 eV, and the standard errors leave that out.", "A stack has a gap if r²SCAN gives it over 0.3 eV at its one k-point. The others are averaged in, and the mean is unsound if they are the majority.", "By our own rule, a cell is partly crystallised if its cations' strongest Bragg peak is over half a perfect crystal's. Glassy ones have 0.15 to 0.4 of it, and some lie between.", "The hybrid's gaps of these glasses can miss those of real films by about 2 eV either way. Silica's is 9.9 eV against a measured 8.9 (Afanas'ev and Stesmans, 2000)."], "this_stack": {"electron_barrier_ev": 2.225, "hole_barrier_ev": 2.904, "r2scan_gap_at_one_k_point_ev": 1.464}, "mean_of_all_stacks": {"electron_barrier_ev": 2.18, "hole_barrier_ev": 2.948, "percent_with_a_gap": 100.0}, "partly_crystallised": false, "strongest_bragg_peak_of_the_cations": 0.273, "mean_atom_of_the_channel_faces": {"bonds_to_insulator_anions": 2.125, "bonds_to_insulator_cations": 0.062, "bonds_along_the_face": 0.0, "share_with_under_four_bonds": 0.0}, "largest_force_left_ev_angstrom": 0.037, "quench_ps": 14.4, "structure_from_learned_potential": {"lattice_angstrom": [[11.782, 0.0, 0.0], [0.0, 11.782, 0.0], [0.0, 0.0, 32.578]], "sites_fractional": [["Ga", 0.9911, 0.015, 0.4432], ["In", 0.2122, 0.217, 0.4527], ["Ga", 0.9826, 0.488, 0.4522], ["In", 0.2454, 0.7699, 0.4493], ["Ga", 0.4777, 0.9809, 0.4396], ["In", 0.7789, 0.2792, 0.4536], ["Ga", 0.5179, 0.5407, 0.453], ["In", 0.8205, 0.7975, 0.4754], ["As", 0.1105, 0.3723, 0.4079], ["As", 0.3763, 0.1341, 0.4056], ["As", 0.1014, 0.874, 0.4041], ["As", 0.3834, 0.6366, 0.4072], ["As", 0.6113, 0.3803, 0.4135], ["As", 0.8797, 0.1424, 0.4012], ["As", 0.629, 0.8645, 0.4118], ["As", 0.8763, 0.6388, 0.4139], ["Ga", 0.0034, 0.2544, 0.3588], ["In", 0.2472, 0.9988, 0.3612], ["Ga", 0.9929, 0.7427, 0.3617], ["In", 0.2516, 0.4999, 0.3635], ["Ga", 0.5016, 0.2553, 0.3628], ["In", 0.7445, 0.9975, 0.3628], ["Ga", 0.508, 0.7556, 0.3626], ["In", 0.7467, 0.5051, 0.3653], ["As", 0.1151, 0.125, 0.3164], ["As", 0.385, 0.375, 0.3164], ["As", 0.1151, 0.625, 0.3164], ["As", 0.385, 0.875, 0.3164], ["As", 0.6151, 0.125, 0.3164], ["As", 0.885, 0.375, 0.3164], ["As", 0.6151, 0.625, 0.3164], ["As", 0.885, 0.875, 0.3164], ["Ga", 0.0, 0.0, 0.2712], ["In", 0.25, 0.25, 0.2712], ["Ga", 0.0, 0.5, 0.2712], ["In", 0.25, 0.75, 0.2712], ["Ga", 0.5, 0.0, 0.2712], ["In", 0.75, 0.25, 0.2712], ["Ga", 0.5, 0.5, 0.2712], ["In", 0.75, 0.75, 0.2712], ["As", 0.1151, 0.375, 0.226], ["As", 0.385, 0.125, 0.226], ["As", 0.1151, 0.875, 0.226], ["As", 0.385, 0.625, 0.226], ["As", 0.6151, 0.375, 0.226], ["As", 0.885, 0.125, 0.226], ["As", 0.6151, 0.875, 0.226], ["As", 0.885, 0.625, 0.226], ["Ga", 0.0, 0.25, 0.1808], ["In", 0.25, 0.0, 0.1808], ["Ga", 0.0, 0.75, 0.1808], ["In", 0.25, 0.5, 0.1808], ["Ga", 0.5, 0.25, 0.1808], ["In", 0.75, 0.0, 0.1808], ["Ga", 0.5, 0.75, 0.1808], ["In", 0.75, 0.5, 0.1808], ["As", 0.1151, 0.125, 0.1356], ["As", 0.385, 0.375, 0.1356], ["As", 0.1151, 0.625, 0.1356], ["As", 0.385, 0.875, 0.1356], ["As", 0.6151, 0.125, 0.1356], ["As", 0.885, 0.375, 0.1356], ["As", 0.6151, 0.625, 0.1356], ["As", 0.885, 0.875, 0.1356], ["Ga", 0.9999, 0.0006, 0.0895], ["In", 0.2535, 0.2482, 0.0893], ["Ga", 0.002, 0.5034, 0.0895], ["In", 0.2424, 0.7523, 0.0898], ["Ga", 0.501, 0.0036, 0.0914], ["In", 0.7496, 0.2551, 0.0898], ["Ga", 0.502, 0.5037, 0.0908], ["In", 0.7469, 0.7524, 0.0882], ["As", 0.1273, 0.3859, 0.0442], ["As", 0.3983, 0.1292, 0.0445], ["As", 0.1129, 0.879, 0.0421], ["As", 0.3853, 0.6297, 0.0479], ["As", 0.6285, 0.3922, 0.0438], ["As", 0.8922, 0.1353, 0.0445], ["As", 0.6164, 0.8917, 0.0448], ["As", 0.8814, 0.6214, 0.0417], ["Ga", 0.0411, 0.2342, 0.005], ["In", 0.2702, 0.9929, 0.0014], ["Ga", 0.9619, 0.7793, 0.002], ["In", 0.3, 0.471, 0.002], ["Ga", 0.5221, 0.258, 0.0017], ["In", 0.7413, 0.0322, 0.9989], ["Ga", 0.4848, 0.7721, 0.0051], ["In", 0.7732, 0.4878, 0.9891], ["O", 0.8911, 0.3896, 0.4852], ["O", 0.0234, 0.6341, 0.7507], ["O", 0.0711, 0.5691, 0.4873], ["O", 0.2013, 0.0903, 0.6985], ["O", 0.7898, 0.7741, 0.8966], ["Zr", 0.9785, 0.5258, 0.8105], ["O", 0.6962, 0.9343, 0.8418], ["O", 0.5676, 0.6728, 0.9749], ["O", 0.9459, 0.9377, 0.8604], ["O", 0.1647, 0.1464, 0.9895], ["Zr", 0.7425, 0.9923, 0.784], ["O", 0.544, 0.3026, 0.904], ["O", 0.7055, 0.8161, 0.5267], ["Zr", 0.5998, 0.119, 0.5327], ["Ga", 0.2183, 0.7177, 0.8568], ["O", 0.815, 0.4169, 0.7036], ["O", 0.6317, 0.1079, 0.7606], ["O", 0.2132, 0.2417, 0.5151], ["O", 0.3435, 0.6644, 0.8214], ["Zr", 0.2973, 0.7775, 0.7695], ["O", 0.1632, 0.9134, 0.6338], ["Ga", 0.979, 0.846, 0.5685], ["O", 0.9132, 0.9082, 0.7781], ["O", 0.0088, 0.9924, 0.7004], ["Zr", 0.8226, 0.3045, 0.6581], ["Ga", 0.6445, 0.9678, 0.8941], ["O", 0.3421, 0.9884, 0.8555], ["O", 0.8186, 0.5882, 0.6482], ["O", 0.6371, 0.6162, 0.4772], ["Zr", 0.9494, 0.3438, 0.9005], ["Zr", 0.9157, 0.8965, 0.9242], ["Zr", 0.1948, 0.3171, 0.5697], ["O", 0.0496, 0.5224, 0.6836], ["Zr", 0.2403, 0.7557, 0.6166], ["O", 0.7414, 0.1669, 0.4998], ["O", 0.1234, 0.3789, 0.8848], ["Zr", 0.478, 0.5586, 0.8338], ["O", 0.4521, 0.1794, 0.8283], ["O", 0.5317, 0.2671, 0.5341], ["O", 0.6109, 0.6848, 0.8531], ["O", 0.3667, 0.4324, 0.8653], ["Zr", 0.2652, 0.4257, 0.7653], ["O", 0.2827, 0.5053, 0.9399], ["Zr", 0.7456, 0.5035, 0.5992], ["O", 0.8711, 0.5334, 0.5539], ["Zr", 0.3729, 0.1522, 0.6883], ["Zr", 0.3885, 0.9191, 0.5285], ["O", 0.8581, 0.4892, 0.7728], ["Ga", 0.1074, 0.104, 0.5312], ["O", 0.1488, 0.1619, 0.5898], ["O", 0.3024, 0.777, 0.8968], ["O", 0.2493, 0.6299, 0.66], ["Ga", 0.0524, 0.1498, 0.7105], ["O", 0.8557, 0.8407, 0.6039], ["Ga", 0.807, 0.2777, 0.8222], ["O", 0.2444, 0.0089, 0.5436], ["O", 0.9561, 0.3278, 0.8254], ["O", 0.6672, 0.394, 0.6402], ["O", 0.5191, 0.0552, 0.9048], ["O", 0.0027, 0.2635, 0.6723], ["O", 0.2964, 0.2149, 0.8958], ["O", 0.4673, 0.7473, 0.5319], ["O", 0.746, 0.0445, 0.5615], ["Ga", 0.0406, 0.9195, 0.8144], ["O", 0.5633, 0.8457, 0.9144], ["O", 0.2112, 0.3435, 0.7169], ["O", 0.1985, 0.3932, 0.6292], ["Zr", 0.1426, 0.1334, 0.9267], ["O", 0.4267, 0.2919, 0.6671], ["Zr", 0.7473, 0.7609, 0.8332], ["Ga", 0.9252, 0.3559, 0.5432], ["Zr", 0.6152, 0.6677, 0.5343], ["O", 0.4279, 0.4087, 0.7879], ["O", 0.7704, 0.5914, 0.9366], ["Ga", 0.3468, 0.6398, 0.5284], ["Ga", 0.5372, 0.4024, 0.674], ["O", 0.7952, 0.2407, 0.8813], ["O", 0.6401, 0.8827, 0.6219], ["O", 0.0202, 0.1723, 0.8742], ["O", 0.5182, 0.0429, 0.681], ["Ga", 0.4316, 0.4287, 0.9194], ["O", 0.8925, 0.4845, 0.8677], ["Ga", 0.3146, 0.4949, 0.6191], ["Zr", 0.4755, 0.9318, 0.6296], ["O", 0.0006, 0.5004, 0.9363], ["O", 0.8823, 0.7641, 0.6917], ["O", 0.9648, 0.2013, 0.5319], ["Zr", 0.3082, 0.0733, 0.8064], ["Ga", 0.9007, 0.8952, 0.7205], ["Ga", 0.111, 0.3804, 0.6756], ["O", 0.6864, 0.6718, 0.5939], ["O", 0.002, 0.2017, 0.7579], ["O", 0.1276, 0.0512, 0.8091], ["O", 0.3918, 0.7981, 0.6569], ["O", 0.105, 0.623, 0.8756], ["O", 0.7406, 0.6249, 0.7326], ["Ga", 0.2287, 0.0294, 0.601], ["O", 0.5055, 0.0013, 0.5696], ["Ga", 0.4514, 0.1824, 0.885], ["Zr", 0.387, 0.9121, 0.9115], ["O", 0.6013, 0.7371, 0.6848], ["Ga", 0.4836, 0.4085, 0.5438], ["O", 0.0191, 0.2557, 0.9493], ["O", 0.4531, 0.7361, 0.746], ["Ga", 0.6575, 0.0802, 0.7031], ["Zr", 0.8945, 0.5805, 0.7122], ["Zr", 0.7442, 0.7461, 0.6494], ["Zr", 0.5239, 0.2545, 0.7773], ["Ga", 0.0606, 0.205, 0.8096], ["O", 0.8265, 0.1189, 0.8165], ["Ga", 0.8665, 0.0769, 0.5253], ["O", 0.3515, 0.0608, 0.6332], ["O", 0.8486, 0.3482, 0.5959], ["O", 0.2181, 0.2572, 0.8098], ["O", 0.5949, 0.5724, 0.7888], ["O", 0.2423, 0.7405, 0.511], ["O", 0.3489, 0.859, 0.587], ["Zr", 0.4295, 0.6493, 0.689], ["Zr", 0.6265, 0.6798, 0.9194], ["Ga", 0.1448, 0.6326, 0.7101], ["O", 0.8523, 0.8892, 0.9834], ["Zr", 0.9133, 0.6274, 0.902], ["O", 0.5934, 0.3239, 0.7248], ["Zr", 0.6838, 0.4616, 0.7503], ["O", 0.1415, 0.4774, 0.7995], ["Zr", 0.0216, 0.607, 0.5422], ["O", 0.6789, 0.3363, 0.8003], ["O", 0.3521, 0.3932, 0.5736], ["O", 0.521, 0.5474, 0.8988], ["Ga", 0.1465, 0.5128, 0.9143], ["O", 0.5444, 0.5278, 0.7115], ["O", 0.6399, 0.1782, 0.972], ["O", 0.6061, 0.4978, 0.5583], ["O", 0.0365, 0.0044, 0.9342], ["O", 0.4279, 0.5179, 0.504], ["O", 0.4474, 0.5209, 0.6447], ["O", 0.6856, 0.8185, 0.7775], ["O", 0.8978, 0.6757, 0.8357], ["O", 0.0836, 0.7332, 0.5854], ["O", 0.8772, 0.9693, 0.4795], ["O", 0.3926, 0.1685, 0.7508], ["O", 0.1865, 0.8004, 0.717], ["Ga", 0.1539, 0.9384, 0.6902], ["O", 0.1555, 0.805, 0.8138], ["O", 0.361, 0.8993, 0.4655], ["O", 0.5102, 0.0295, 0.493], ["Ga", 0.8823, 0.0888, 0.8702], ["O", 0.9871, 0.7468, 0.9446], ["O", 0.4281, 0.364, 0.9732], ["Ga", 0.6875, 0.2665, 0.9261], ["O", 0.7461, 0.1673, 0.6713], ["O", 0.9979, 0.9922, 0.551], ["Ga", 0.6134, 0.7126, 0.7441], ["O", 0.7837, 0.0244, 0.9145], ["O", 0.8009, 0.3592, 0.9463], ["O", 0.2907, 0.6137, 0.5804], ["O", 0.2713, 0.0181, 0.9373], ["O", 0.1055, 0.0825, 0.4729], ["Ga", 0.2519, 0.3285, 0.8591], ["O", 0.3285, 0.9379, 0.7699], ["O", 0.76, 0.968, 0.7197], ["O", 0.3902, 0.8684, 0.9772], ["O", 0.2816, 0.5901, 0.7371], ["O", 0.9413, 0.7528, 0.5227], ["Ga", 0.731, 0.8962, 0.5759], ["O", 0.0677, 0.4234, 0.5557]]}, "structure_after_r2scan": {"lattice_angstrom": [[11.782, 0.0, 0.0], [0.0, 11.782, 0.0], [0.0, 0.0, 32.578]], "sites_fractional": [["Ga", 0.9865, 0.0053, 0.4424], ["In", 0.2087, 0.2049, 0.453], ["Ga", 0.9796, 0.4744, 0.453], ["In", 0.2422, 0.7602, 0.4485], ["Ga", 0.4752, 0.971, 0.4393], ["In", 0.7715, 0.2666, 0.4541], ["Ga", 0.5107, 0.525, 0.4525], ["In", 0.8195, 0.785, 0.4748], ["As", 0.1095, 0.3635, 0.4085], ["As", 0.3763, 0.1288, 0.4066], ["As", 0.0988, 0.8667, 0.4036], ["As", 0.3823, 0.6298, 0.4067], ["As", 0.6075, 0.3703, 0.4128], ["As", 0.8769, 0.1363, 0.4011], ["As", 0.6274, 0.8556, 0.4118], ["As", 0.877, 0.6299, 0.4142], ["Ga", 0.0002, 0.2507, 0.359], ["In", 0.2451, 0.9961, 0.3617], ["Ga", 0.9894, 0.738, 0.3612], ["In", 0.2476, 0.4955, 0.3638], ["Ga", 0.4981, 0.2502, 0.3621], ["In", 0.7402, 0.9922, 0.363], ["Ga", 0.5057, 0.7527, 0.3622], ["In", 0.7435, 0.5009, 0.3659], ["As", 0.1151, 0.125, 0.3164], ["As", 0.385, 0.375, 0.3164], ["As", 0.1151, 0.625, 0.3164], ["As", 0.385, 0.875, 0.3164], ["As", 0.6151, 0.125, 0.3164], ["As", 0.885, 0.375, 0.3164], ["As", 0.6151, 0.625, 0.3164], ["As", 0.885, 0.875, 0.3164], ["Ga", 0.0, 0.0, 0.2712], ["In", 0.25, 0.25, 0.2712], ["Ga", 0.0, 0.5, 0.2712], ["In", 0.25, 0.75, 0.2712], ["Ga", 0.5, 0.0, 0.2712], ["In", 0.75, 0.25, 0.2712], ["Ga", 0.5, 0.5, 0.2712], ["In", 0.75, 0.75, 0.2712], ["As", 0.1151, 0.375, 0.226], ["As", 0.385, 0.125, 0.226], ["As", 0.1151, 0.875, 0.226], ["As", 0.385, 0.625, 0.226], ["As", 0.6151, 0.375, 0.226], ["As", 0.885, 0.125, 0.226], ["As", 0.6151, 0.875, 0.226], ["As", 0.885, 0.625, 0.226], ["Ga", 0.0, 0.25, 0.1808], ["In", 0.25, 0.0, 0.1808], ["Ga", 0.0, 0.75, 0.1808], ["In", 0.25, 0.5, 0.1808], ["Ga", 0.5, 0.25, 0.1808], ["In", 0.75, 0.0, 0.1808], ["Ga", 0.5, 0.75, 0.1808], ["In", 0.75, 0.5, 0.1808], ["As", 0.1151, 0.125, 0.1356], ["As", 0.385, 0.375, 0.1356], ["As", 0.1151, 0.625, 0.1356], ["As", 0.385, 0.875, 0.1356], ["As", 0.6151, 0.125, 0.1356], ["As", 0.885, 0.375, 0.1356], ["As", 0.6151, 0.625, 0.1356], ["As", 0.885, 0.875, 0.1356], ["Ga", 0.0011, 0.9977, 0.0893], ["In", 0.2538, 0.2466, 0.0893], ["Ga", 0.0031, 0.5008, 0.0896], ["In", 0.244, 0.75, 0.0896], ["Ga", 0.5023, 0.0015, 0.0915], ["In", 0.7522, 0.2514, 0.0897], ["Ga", 0.5034, 0.5011, 0.0905], ["In", 0.749, 0.7489, 0.088], ["As", 0.1248, 0.3801, 0.0434], ["As", 0.3956, 0.1227, 0.0446], ["As", 0.1111, 0.8727, 0.0418], ["As", 0.3846, 0.6238, 0.0473], ["As", 0.6274, 0.3849, 0.0435], ["As", 0.8913, 0.1286, 0.044], ["As", 0.6167, 0.8872, 0.0451], ["As", 0.8794, 0.6116, 0.0417], ["Ga", 0.0407, 0.225, 0.0041], ["In", 0.2685, 0.9856, 0.0009], ["Ga", 0.9606, 0.7681, 0.0024], ["In", 0.2992, 0.4625, 0.0021], ["Ga", 0.5203, 0.2474, 0.0025], ["In", 0.7418, 0.0234, 0.9981], ["Ga", 0.4861, 0.7663, 0.0056], ["In", 0.7747, 0.4722, 0.9885], ["O", 0.8866, 0.375, 0.4851], ["O", 0.0124, 0.6042, 0.7509], ["O", 0.0668, 0.5549, 0.4889], ["O", 0.1908, 0.066, 0.6971], ["O", 0.7861, 0.757, 0.8964], ["Zr", 0.969, 0.5033, 0.8101], ["O", 0.6923, 0.9189, 0.8423], ["O", 0.577, 0.67, 0.977], ["O", 0.9383, 0.9185, 0.8608], ["O", 0.1646, 0.1392, 0.9877], ["Zr", 0.7333, 0.975, 0.7835], ["O", 0.5348, 0.2857, 0.9037], ["O", 0.7026, 0.798, 0.5256], ["Zr", 0.592, 0.1018, 0.5337], ["Ga", 0.2092, 0.7017, 0.8576], ["O", 0.801, 0.3963, 0.7037], ["O", 0.6216, 0.0821, 0.7584], ["O", 0.2079, 0.2246, 0.5156], ["O", 0.3314, 0.651, 0.8217], ["Zr", 0.2864, 0.7524, 0.7694], ["O", 0.1539, 0.8899, 0.6326], ["Ga", 0.9759, 0.8281, 0.5679], ["O", 0.902, 0.8828, 0.7787], ["O", 0.9982, 0.9693, 0.7002], ["Zr", 0.8094, 0.2823, 0.6585], ["Ga", 0.6377, 0.952, 0.8941], ["O", 0.3324, 0.9669, 0.8552], ["O", 0.8015, 0.5659, 0.6501], ["O", 0.6326, 0.5957, 0.4764], ["Zr", 0.9406, 0.3243, 0.8999], ["Zr", 0.9117, 0.8804, 0.9249], ["Zr", 0.1845, 0.2976, 0.5699], ["O", 0.0324, 0.504, 0.6823], ["Zr", 0.2348, 0.7335, 0.6161], ["O", 0.7338, 0.1545, 0.5005], ["O", 0.1174, 0.3585, 0.8857], ["Zr", 0.4697, 0.5528, 0.8403], ["O", 0.4434, 0.1546, 0.8275], ["O", 0.5209, 0.2493, 0.5332], ["O", 0.609, 0.6671, 0.8528], ["O", 0.3626, 0.4171, 0.8643], ["Zr", 0.2456, 0.4004, 0.7635], ["O", 0.2768, 0.4867, 0.9395], ["Zr", 0.7322, 0.4814, 0.5997], ["O", 0.8584, 0.5136, 0.5541], ["Zr", 0.3639, 0.1225, 0.6878], ["Zr", 0.3829, 0.8985, 0.5275], ["O", 0.8448, 0.4653, 0.7733], ["Ga", 0.1028, 0.0852, 0.5309], ["O", 0.1419, 0.1413, 0.5899], ["O", 0.2966, 0.7574, 0.8977], ["O", 0.2386, 0.6044, 0.659], ["Ga", 0.044, 0.1292, 0.7096], ["O", 0.8516, 0.8223, 0.6033], ["Ga", 0.7988, 0.2555, 0.8208], ["O", 0.2386, 0.9885, 0.5436], ["O", 0.9465, 0.3079, 0.8246], ["O", 0.6537, 0.3692, 0.6395], ["O", 0.5115, 0.0388, 0.9044], ["O", 0.9885, 0.2411, 0.6715], ["O", 0.2902, 0.2009, 0.8942], ["O", 0.4669, 0.7281, 0.5312], ["O", 0.7409, 0.0259, 0.5606], ["Ga", 0.0306, 0.8978, 0.8143], ["O", 0.5571, 0.8285, 0.9131], ["O", 0.187, 0.3187, 0.7159], ["O", 0.1864, 0.3741, 0.629], ["Zr", 0.137, 0.1191, 0.9254], ["O", 0.4155, 0.2653, 0.6684], ["Zr", 0.7454, 0.7463, 0.8331], ["Ga", 0.9155, 0.3387, 0.5437], ["Zr", 0.614, 0.649, 0.533], ["O", 0.3991, 0.3602, 0.7798], ["O", 0.7681, 0.5755, 0.9366], ["Ga", 0.3433, 0.624, 0.5277], ["Ga", 0.5258, 0.378, 0.6748], ["O", 0.7866, 0.2217, 0.8805], ["O", 0.6349, 0.8621, 0.6197], ["O", 0.0113, 0.1531, 0.8735], ["O", 0.5104, 0.0151, 0.6797], ["Ga", 0.4238, 0.4101, 0.9197], ["O", 0.8881, 0.4671, 0.8678], ["Ga", 0.3033, 0.4753, 0.6186], ["Zr", 0.4691, 0.9051, 0.6287], ["O", 0.9926, 0.482, 0.937], ["O", 0.8709, 0.7386, 0.693], ["O", 0.9587, 0.1852, 0.5321], ["Zr", 0.2983, 0.0497, 0.8056], ["Ga", 0.8923, 0.871, 0.721], ["Ga", 0.0932, 0.3613, 0.6738], ["O", 0.6835, 0.6519, 0.5927], ["O", 0.9919, 0.1756, 0.7575], ["O", 0.118, 0.0286, 0.8086], ["O", 0.3829, 0.7708, 0.6568], ["O", 0.0978, 0.6063, 0.8776], ["O", 0.7228, 0.6068, 0.7403], ["Ga", 0.2196, 0.0079, 0.6006], ["O", 0.4979, 0.981, 0.5696], ["Ga", 0.4433, 0.1649, 0.8838], ["Zr", 0.3807, 0.8949, 0.9114], ["O", 0.5974, 0.7239, 0.6822], ["Ga", 0.4724, 0.3905, 0.5429], ["O", 0.0101, 0.2375, 0.9486], ["O", 0.4475, 0.7113, 0.7458], ["Ga", 0.6492, 0.0531, 0.7016], ["Zr", 0.8765, 0.5575, 0.7139], ["Zr", 0.7413, 0.7284, 0.6466], ["Zr", 0.5101, 0.2281, 0.7755], ["Ga", 0.0503, 0.1825, 0.8093], ["O", 0.8219, 0.0975, 0.816], ["Ga", 0.86, 0.0623, 0.5245], ["O", 0.3432, 0.0319, 0.6329], ["O", 0.8378, 0.3297, 0.5963], ["O", 0.2063, 0.2348, 0.8094], ["O", 0.5706, 0.5098, 0.7978], ["O", 0.2489, 0.7354, 0.5107], ["O", 0.344, 0.8345, 0.5862], ["Zr", 0.416, 0.6223, 0.69], ["Zr", 0.6251, 0.6651, 0.9206], ["Ga", 0.1311, 0.6107, 0.7088], ["O", 0.851, 0.8776, 0.9843], ["Zr", 0.9111, 0.6109, 0.9017], ["O", 0.5839, 0.3024, 0.7242], ["Zr", 0.6679, 0.4392, 0.7529], ["O", 0.1333, 0.4561, 0.8033], ["Zr", 0.0101, 0.587, 0.5434], ["O", 0.669, 0.3011, 0.7982], ["O", 0.3417, 0.3736, 0.5734], ["O", 0.5133, 0.5347, 0.9037], ["Ga", 0.1385, 0.4925, 0.9151], ["O", 0.5355, 0.5077, 0.7117], ["O", 0.6355, 0.1673, 0.972], ["O", 0.594, 0.4801, 0.5584], ["O", 0.0324, 0.9887, 0.9341], ["O", 0.418, 0.4992, 0.5025], ["O", 0.4358, 0.4959, 0.6454], ["O", 0.6704, 0.805, 0.7788], ["O", 0.8928, 0.6574, 0.8354], ["O", 0.0769, 0.7122, 0.5849], ["O", 0.8727, 0.9574, 0.4783], ["O", 0.3846, 0.1299, 0.7497], ["O", 0.1723, 0.7757, 0.7162], ["Ga", 0.142, 0.9142, 0.6891], ["O", 0.144, 0.7836, 0.8138], ["O", 0.3568, 0.8899, 0.4641], ["O", 0.5079, 0.0109, 0.4934], ["Ga", 0.8737, 0.0692, 0.8699], ["O", 0.9824, 0.7313, 0.945], ["O", 0.4258, 0.3532, 0.9744], ["Ga", 0.6799, 0.2515, 0.925], ["O", 0.7361, 0.1427, 0.6703], ["O", 0.9926, 0.9743, 0.5502], ["Ga", 0.6085, 0.7142, 0.7387], ["O", 0.7772, 0.007, 0.9155], ["O", 0.7946, 0.3437, 0.9445], ["O", 0.2847, 0.5944, 0.5792], ["O", 0.266, 0.0043, 0.9364], ["O", 0.1015, 0.0701, 0.4725], ["Ga", 0.2442, 0.3143, 0.8569], ["O", 0.3159, 0.9116, 0.7696], ["O", 0.7519, 0.9423, 0.7193], ["O", 0.3895, 0.8596, 0.9772], ["O", 0.2688, 0.5695, 0.7364], ["O", 0.9346, 0.735, 0.5227], ["Ga", 0.7268, 0.8781, 0.5745], ["O", 0.0575, 0.4054, 0.5562]]}, "definitions": "The barrier for holes is the channel's valence edge less the insulator's, and that for electrons is the insulator's conduction edge less the channel's. By our own rule, the glass's valence edge passes over one filled level for every 20 anions, which in oxides usually puts it 0.2 to 0.7 eV under the highest, and with nitrogen can put it further. Its conduction edge passes over up to as many empty levels that are spread over fewer than ten atoms.", "run_times": ["r²SCAN and HSE06 on the channel's crystal in our DFT code (8 atoms): 279 s on 16 vCPUs (AMD EPYC).", "melt, quench and vibrations of the glass with PET-MAD, 6 runs (110 atoms): 1,661 to 1,994 s each on 4 vCPUs (AMD EPYC).", "r²SCAN relaxation of the glass in our DFT code, 6 runs (110 atoms): 145 to 671 s each on 16 vCPUs (AMD EPYC, Intel Xeon).", "levels of the glass in our DFT code, once with HSE06 and twice with dielectric-dependent PBE0, 6 runs (110 atoms): 253 to 833 s each on 16 vCPUs (AMD EPYC, Intel Xeon).", "melt and quench of the insulator on the channel with PET-MAD, 10 runs (254 atoms): 651 to 1,298 s each on 16 vCPUs (AMD EPYC, Intel Xeon).", "r²SCAN relaxation of the stack in our DFT code, 10 runs (254 atoms): 235 to 556 s each on 16 vCPUs (AMD EPYC, Intel Xeon)."]}